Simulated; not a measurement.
{"formula": "ZrTaMn2Ir2Al2", "space_group": "P-4m2", "property": "magnetocrystalline anisotropy and orbital moments", "method": {"name": "r²SCAN with spin–orbit coupling, in the projected form, by second variation, summed by tetrahedra, without the spins' canting", "program": "dft", "known_error": "On 20 ferromagnetic metals in our tests, given their measured structures and orders, it had the measured easy direction for 16 and the anisotropy constant within a factor of two for 10, but another order can reverse its sign. r²SCAN has no unique form for spins that can tilt. On 60 random magnets with small cells, in the DFT code but with smearing, older PAW data and coarser k-meshes, the spin–orbit part in its multicollinear form, which we trust less, differed from the projected form's by a median of 21%, and had the other sign for 6."}, "notes": ["In the calculated order, spins are opposed in all of the Mn–Mn pairs at 4.37 Å and in none at 4.43 Å. The real crystal's pattern can be another.", "With so heavy an element, second variation can be a third off a self-consistent result.", "The anisotropy is for 0 K, and includes the dipolar energy. We haven't tested the orbital moments against measurements.", "The remaining notes are on the crystal's structure and ground state.", "r²SCAN can give a metal moments that are too large, or that the real one lacks, and can choose the wrong order."], "structure": {"cell": {"a": 4.426, "c": 6.315}, "sites": [["Zr", "1a", 0, 0, 0], ["Ta", "1c", 0.5, 0.5, 0.5], ["Mn", "2g", 0, 0.5, 0.258], ["Ir", "2g", 0, 0.5, 0.7395], ["Al", "1b", 0.5, 0.5, 0], ["Al", "1d", 0, 0, 0.5]], "relaxed_in": "r²SCAN", "starting_structure": "a calculated one from the Open Quantum Materials Database"}, "values": {"anisotropy_constant_MJ_per_m3": -5.74, "anisotropy_energy_meV_per_magnetic_atom": -2.2, "easy_plane_at_right_angles_to": "c", "direction_is_clear_of_the_k_point_error": true, "orbital_moments_μB": {"spins along c": {"Mn": 0.023, "Ir": 0.022}, "spins along a": {"Mn": 0.03, "Ir": -0.008}}}, "ground_state": {"method": "r²SCAN", "program": "dft", "energy_above_hull_meV_per_atom": 85, "magnetic_order": "antiferromagnetic"}, "notes_on_the_results": {"notes": ["Spin–orbit coupling is added to the collinear state by second variation. In r²SCAN the spin moments within atomic spheres are Mn ±3.56, Ir ±0.06 μB.", "The spins lie in the plane at right angles to c. Along c they cost 2.22 meV per magnetic atom more, so K = −5.74 MJ/m³, to within about 0.18 from the k-points and how they are summed.", "In meV per magnetic atom, the energy along a less that along c is made of −2.22 from spin–orbit coupling in second variation with smearing, +0.04 from removing the smearing and −0.04 from the dipolar fields between the atoms (without a sample's shape). Half the change in each element's spin–orbit energy is Zr +0.01, Ta −0.30, Mn −0.11, Ir −1.88, Al +0.01. That splits what two elements cause together equally between them, and would add up to the first part if second order were exact.", "Orbital moments are means over a site's atoms, projected on orthogonalised (Löwdin) atomic orbitals, in second variation, and positive where parallel to the atom's spin.", "The dipolar part is summed over the spin density of the run without spin–orbit coupling. It leaves out each atom's field on itself, taking an atom to be all the points that lie nearest to it.", "In its projected form, r²SCAN sees the spin density only along the direction that is being tested, so a tilt of the spins away from that direction has no exchange field. Symmetry lets the spins cant when they lie along some of these directions. The projected form leaves out the energy of that canting, which can exceed the whole anisotropy, and reverse its sign.", "The finest k-mesh has 3,456 points. The directions' energies are summed on it by tetrahedra, which have no smearing but converge more slowly with the k-mesh. The density, the spin and orbital moments and the elements' shares have a Gaussian smearing of 0.1 eV. The PAW data and the cutoff, of 627 eV, are the defaults of the DFT code."]}, "run_times": {"this_property": ["r²SCAN single point (8 atoms, 432 k-points, spin-polarised): 67 s on 4 vCPUs (Intel Xeon).", "NumPy and SciPy, dipolar sum over the spin density: 5 s on 4 vCPUs (Intel Xeon).", "r²SCAN single point with force-theorem magnetic anisotropy, continued from the converged state (8 atoms, 432 k-points, 3,456-point k-mesh for the non-self-consistent bands, spin-polarised): 9.2 min on 4 vCPUs (Intel Xeon).", "Together these used 41 vCPU-minutes."]}}